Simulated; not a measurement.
{"formula": "MoPd3", "space_group": "R-3m", "property": "plasma frequency and Fermi velocity", "method": {"name": "r²SCAN", "program": "The DFT code and BoltzTraP2 26.3.1", "known_error": "In our tests on 28 metals, its plasma frequencies missed the measured ones by 13% in the median and were mostly too high, most of all in the magnets Fe and FeSn, at 1.7 and 2.6 times the measured."}, "notes": ["BoltzTraP2 interpolated the bands from 1064 irreducible k-points. The sums over the Fermi surface are at 300 K, without spin–orbit coupling. The plasma frequency is Drude's, unscreened. All electrons are taken to have one mean free path λ, which isn't calculated. Correlations that make electrons heavier are left out."], "structure": {"cell": {"a": 2.765, "c": 27.141}, "sites": [["Mo", "3a", 0, 0, 0], ["Pd", "3b", 0, 0, 0.5], ["Pd", "6c", 0, 0, 0.252]], "relaxed_in": "r²SCAN", "starting_structure": "a calculated one from the Materials Project"}, "values": {"plasma_frequency_eV": 6.66, "rms_fermi_velocity_1e5_m_per_s": 4.59, "resistivity_times_mean_free_path_1e-16_ohm_m2": 6.41, "lowest_plasma_frequency_eV": 4.93, "highest_plasma_frequency_eV": 7.38, "resistivity_times_mean_free_path_along_best_axis_1e-16_ohm_m2": 5.16, "resistivity_times_mean_free_path_along_worst_axis_1e-16_ohm_m2": 12.4}, "ground_state": {"method": "r²SCAN", "program": "dft", "energy_above_hull_meV_per_atom": 54, "magnetic_order": "none"}, "notes_on_the_results": {"notes": ["The plasma frequency is 7.38 eV in the ab plane and 4.93 along c, with a root mean square of 6.66. On their own k-mesh, these sums have 1.21 states per eV and atom at the Fermi level.", "The resistivity times λ is 5.16 × 10⁻¹⁶ Ω m² in the ab plane and 12.4 along c, with a harmonic mean of 6.41.", "The remaining notes are on the crystal's structure and ground state.", "Another structure of this formula, one built by analogy with a form of MoNi₃, in space group Pmmn, lies 14 meV per atom below the crystal."]}, "run_times": {"this_property": ["r²SCAN single point with band energies, 4 runs (4 atoms, 784 k-points): from 12 s (bands at 140 k-points) to 18 s (bands at 320 k-points) on 4 vCPUs (AMD EPYC), summing to 60 s.", "r²SCAN single point with band energies (4 atoms, 784 k-points, bands at 1,064 k-points): 8 s on 16 vCPUs (AMD EPYC).", "BoltzTraP2, band interpolation and Boltzmann transport, 3 runs (4 atoms, 9 bands): from 14 s (140 irreducible k-points) to 19 s (1,064 irreducible k-points) on 4 vCPUs (AMD EPYC), summing to 51 s.", "Together these used 9.5 vCPU-minutes."]}}